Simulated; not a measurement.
{"formula": "Ta4Nb3V", "space_group": "P4/mmm", "property": "magnetic moments under pressure", "method": {"name": "r²SCAN, from cells of slightly less and more volume with the shape and atoms relaxed, at 0 K", "program": "dft", "known_error": "In our tests of r²SCAN on three strongly magnetic metals, the net moment's fall with pressure was within 12% of the measured one in two of them, but three times too small in YFe₂, and in 29 crystals whose d ln m/d ln V was 1 or more, another meta-GGA found no magnetic order in half, and typically differed by a factor of two in the rest."}, "notes": ["The values leave out spin–orbit coupling.", "The remaining notes are on the crystal's structure and ground state.", "r²SCAN can give a metal moments that are too large, or that the real one lacks, and can choose the wrong order."], "structure": {"cell": {"a": 3.284, "c": 13.046}, "sites": [["Ta", "2g", 0, 0, 0.1283], ["Ta", "2g", 0, 0, 0.3827], ["Nb", "1c", 0.5, 0.5, 0], ["Nb", "2h", 0.5, 0.5, 0.2549], ["V", "1d", 0.5, 0.5, 0.5]], "relaxed_in": "r²SCAN", "starting_structure": "a calculated one from the Alexandria database"}, "values": {"log_moment_slope_with_log_volume": 3.75, "hydrostatic_bulk_modulus_GPa": 181}, "ground_state": {"method": "r²SCAN", "program": "dft", "energy_above_hull_meV_per_atom": 36, "magnetic_order": "antiferromagnetic"}, "notes_on_the_results": {"notes": ["With 2% less and more volume (steps of 0.02 in ln V), and the shape and atoms relaxed, in the same magnetic order, the pressure changes by +3.76 and −3.47 GPa, which is a bulk modulus of 181 GPa. Each 1% of volume changes a by 0.34% and c by 0.32%.", "The integral of the spin density's size, which is 0.29 μB per atom, changes by −7.05% when squeezed and by +7.96% when stretched, so d ln m/d ln V is 3.75."]}, "run_times": {"this_property": ["r²SCAN relaxation in a fixed cell, 5 runs (16 atoms, 324 k-points, spin-polarised): from 37 s (2 steps) to 2.0 min (3 steps) on 16 vCPUs, summing to 5.5 min."]}}